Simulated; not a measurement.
{"formula": "Sr5Al", "space_group": "P4/mmm", "property": "magnetic ground state among collinear orders", "method": {"name": "r²SCAN", "program": "dft", "known_error": "On metals with no moment on V to Ni or in an f shell in our tests, it told rightly whether a magnet has a net moment or is an antiferromagnet in 4 of 7, gave moments to 7 of 18 that have no magnetic order, and made weak magnets' moments several times too large. Its competing phases and elements may have used any of our builds. Put on one zero, their energies agreed within 0.13 meV per atom in nine of ten, but about one magnetic run in fifty ended in another state."}, "notes": ["The moments are spins alone, and a site's is that within a sphere whose radius is about 0.4 of its atom's shortest bond.", "A label such as Sr2 counts that element's sites, in the structure's order."], "caution": "Some of these results are doubtful; see the notes after them.", "structure": {"cell": {"a": 4.024, "c": 17.465}, "sites": [["Sr", "1a", 0, 0, 0], ["Sr", "2g", 0, 0, 0.3886], ["Sr", "2h", 0.5, 0.5, 0.1924], ["Al", "1d", 0.5, 0.5, 0.5]], "relaxed_in": "r²SCAN", "starting_structure": "a calculated one from the Alexandria database"}, "values": {"magnetic_order": "antiferromagnetic", "kind_of_order_is_decided_in_this_method": true, "net_moment_μB_per_formula_unit": 0.0, "site_moments_μB": {"Sr2": [0.03, -0.03], "Sr3": [0.05, -0.05], "Al": [0.19, -0.19]}}, "ground_state": {"method": "r²SCAN", "program": "dft", "energy_above_hull_meV_per_atom": 36}, "notes_on_the_results": {"notes": ["By their coarse meshes of k-points, the list's energies can be several meV off.", "Spins are parallel out to 17.07 Å, and opposed in all of the Al–Al pairs at 17.47 Å and in all at 17.92 Å. The spins form alternating (001) layers, 17.5 Å apart. DFT often gives a metal weak moments that the real one lacks, so this one's may not be real.", "This is the lowest state found from seven collinear starts. The list's distances and energies, per Al, are from rougher runs with fewer k-points, on the structure relaxed from parallel spins. With the two compared states relaxed and with the full k-points, this state lies 83 meV per Al below parallel spins."]}}